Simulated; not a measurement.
{"series": "Loss of X from TeMeX as a radical, in the gas", "what_changes": "the ligand X", "about": "These values are gathered from the members' own records, and the series may have further members that aren't given here. A pair of members is compared in the methods that have both. The methods disagree on it if two put it in opposite orders, each by more than any stated margin, and it's otherwise too close to tell if one is within that margin. Signs are counted likewise. A percentage is null where the mean size is within the margin. Agreement between methods doesn't show that they're right.", "quantities": [{"quantity": "the reaction's enthalpy at 298 K, in kJ/mol", "methods_and_checks": ["Single points, in Gaussian bases, on PBE0-D3(BJ) structures, with shared vibrational and spin–orbit terms. CCSD(T) is in a triple-zeta basis, with MP2's correction to quadruple zeta. A member may never have been made. The check that follows covers only the members that are marked as within it. On 36 measured main-group bond enthalpies (nearly all to H, halogens or alkyls, and none of them to Ga or In), ωB97M-V is off by a mean of 10 kJ/mol (3.1%), and passes the marks that were set beforehand."], "members": [{"member": "TeHMe (X = H)", "note": "It's within the check. TeMe has a degenerate ground state, whose spin–orbit lowering (about 22 kJ/mol to first order) is treated only roughly, and may be missed in part or wholly. Every method shares that error.", "ωB97M-V": 262.4, "PBE0-D3(BJ)": 259.4, "r²SCAN-D4": 261.2, "ωB97M(2)": 268.1, "CCSD(T)": 268.5}, {"member": "TeMe2 (X = Me)", "note": "It's within the check. TeMe has a degenerate ground state, whose spin–orbit lowering (about 22 kJ/mol to first order) is treated only roughly, and may be missed in part or wholly. Every method shares that error.", "ωB97M-V": 216.7, "PBE0-D3(BJ)": 217.6, "r²SCAN-D4": 200.7, "ωB97M(2)": 225.2, "CCSD(T)": 219.6}, {"member": "TeMeEt (X = Et)", "note": "It's within the check. TeMe has a degenerate ground state, whose spin–orbit lowering (about 22 kJ/mol to first order) is treated only roughly, and may be missed in part or wholly. Every method shares that error.", "ωB97M-V": 206.8, "PBE0-D3(BJ)": 206.4, "r²SCAN-D4": 189.8, "ωB97M(2)": 218.1, "CCSD(T)": 215.0}, {"member": "TeMe(nPr) (X = nPr, propyl)", "note": "It's within the check. TeMe has a degenerate ground state, whose spin–orbit lowering (about 22 kJ/mol to first order) is treated only roughly, and may be missed in part or wholly. Every method shares that error.", "ωB97M-V": 209.3, "PBE0-D3(BJ)": 209.3, "r²SCAN-D4": 192.1, "ωB97M(2)": 220.6, "CCSD(T)": 217.7}, {"member": "TeMe(iPr) (X = iPr, isopropyl)", "note": "It's within the check. TeMe has a degenerate ground state, whose spin–orbit lowering (about 22 kJ/mol to first order) is treated only roughly, and may be missed in part or wholly. Every method shares that error.", "ωB97M-V": 197.7, "PBE0-D3(BJ)": 195.1, "r²SCAN-D4": 179.3, "ωB97M(2)": 211.6, "CCSD(T)": 210.1}, {"member": "TeMe(iBu) (X = iBu, isobutyl)", "note": "It's within the check. TeMe has a degenerate ground state, whose spin–orbit lowering (about 22 kJ/mol to first order) is treated only roughly, and may be missed in part or wholly. Every method shares that error.", "ωB97M-V": 212.2, "PBE0-D3(BJ)": 212.0, "r²SCAN-D4": 194.7, "ωB97M(2)": 223.0, "CCSD(T)": 220.2}, {"member": "TeMe(tBu) (X = tBu, tert-butyl)", "note": "It's within the check. TeMe has a degenerate ground state, whose spin–orbit lowering (about 22 kJ/mol to first order) is treated only roughly, and may be missed in part or wholly. Every method shares that error.", "ωB97M-V": 191.7, "PBE0-D3(BJ)": 185.6, "r²SCAN-D4": 170.2, "ωB97M(2)": 207.2, "CCSD(T)": 206.9}, {"member": "TeMe(CF3) (X = CF3, trifluoromethyl)", "note": "It's within the check. TeMe has a degenerate ground state, whose spin–orbit lowering (about 22 kJ/mol to first order) is treated only roughly, and may be missed in part or wholly. Every method shares that error.", "ωB97M-V": 220.0, "PBE0-D3(BJ)": 208.1, "r²SCAN-D4": 202.9, "ωB97M(2)": 223.3, "CCSD(T)": 219.8}, {"member": "TeMe(vinyl) (X = vinyl, vinyl)", "note": "TeMe has a degenerate ground state, whose spin–orbit lowering (about 22 kJ/mol to first order) is treated only roughly, and may be missed in part or wholly. Every method shares that error.", "ωB97M-V": 254.4, "PBE0-D3(BJ)": 257.4, "r²SCAN-D4": 243.5, "ωB97M(2)": 265.4, "CCSD(T)": 260.8}, {"member": "TeMePh (X = Ph)", "note": "TeMe has a degenerate ground state, whose spin–orbit lowering (about 22 kJ/mol to first order) is treated only roughly, and may be missed in part or wholly. Every method shares that error.", "ωB97M-V": 259.5, "PBE0-D3(BJ)": 259.7, "r²SCAN-D4": 243.8, "ωB97M(2)": 271.9, "CCSD(T)": 266.9}, {"member": "TeMe(SiH3) (X = SiH3, silyl)", "note": "It's within the check. TeMe has a degenerate ground state, whose spin–orbit lowering (about 22 kJ/mol to first order) is treated only roughly, and may be missed in part or wholly. Every method shares that error.", "ωB97M-V": 252.8, "PBE0-D3(BJ)": 252.4, "r²SCAN-D4": 241.7, "ωB97M(2)": 259.7, "CCSD(T)": 254.3}, {"member": "TeMe(SiMe3) (X = SiMe3, trimethylsilyl)", "note": "It's within the check. TeMe has a degenerate ground state, whose spin–orbit lowering (about 22 kJ/mol to first order) is treated only roughly, and may be missed in part or wholly. Every method shares that error.", "ωB97M-V": 276.4, "PBE0-D3(BJ)": 271.1, "r²SCAN-D4": 260.2, "ωB97M(2)": 282.9, "CCSD(T)": 278.5}, {"member": "TeMeF (X = F)", "note": "It's within the check. TeMe has a degenerate ground state, whose spin–orbit lowering (about 22 kJ/mol to first order) is treated only roughly, and may be missed in part or wholly. Every method shares that error.", "ωB97M-V": 346.6, "PBE0-D3(BJ)": 338.9, "r²SCAN-D4": 346.9, "ωB97M(2)": 347.8, "CCSD(T)": 341.1}, {"member": "TeMeCl (X = Cl)", "note": "It's within the check. TeMe has a degenerate ground state, whose spin–orbit lowering (about 22 kJ/mol to first order) is treated only roughly, and may be missed in part or wholly. Every method shares that error.", "ωB97M-V": 256.9, "PBE0-D3(BJ)": 260.9, "r²SCAN-D4": 258.9, "ωB97M(2)": 257.3, "CCSD(T)": 250.2}, {"member": "TeMeBr (X = Br)", "note": "It's within the check. TeMe has a degenerate ground state, whose spin–orbit lowering (about 22 kJ/mol to first order) is treated only roughly, and may be missed in part or wholly. Every method shares that error.", "ωB97M-V": 200.8, "PBE0-D3(BJ)": 216.0, "r²SCAN-D4": 214.1, "ωB97M(2)": 212.7, "CCSD(T)": 208.1}, {"member": "TeMeI (X = I)", "note": "It's within the check. TeMe has a degenerate ground state, whose spin–orbit lowering (about 22 kJ/mol to first order) is treated only roughly, and may be missed in part or wholly. Every method shares that error.", "ωB97M-V": 150.5, "PBE0-D3(BJ)": 169.9, "r²SCAN-D4": 163.4, "ωB97M(2)": 166.1, "CCSD(T)": 162.4}, {"member": "TeMe(NCO) (X = NCO, isocyanato)", "note": "TeMe has a degenerate ground state, whose spin–orbit lowering (about 22 kJ/mol to first order) is treated only roughly, and may be missed in part or wholly. Every method shares that error.", "ωB97M-V": 245.4, "PBE0-D3(BJ)": 251.2, "r²SCAN-D4": 240.7, "ωB97M(2)": 256.5, "CCSD(T)": 248.2}, {"member": "TeMe(NH2) (X = NH2, amido)", "note": "TeMe has a degenerate ground state, whose spin–orbit lowering (about 22 kJ/mol to first order) is treated only roughly, and may be missed in part or wholly. Every method shares that error.", "ωB97M-V": 215.1, "PBE0-D3(BJ)": 213.9, "r²SCAN-D4": 203.6, "ωB97M(2)": 223.8, "CCSD(T)": 216.4}, {"member": "TeMe(NHMe) (X = NHMe, methylamido)", "note": "TeMe has a degenerate ground state, whose spin–orbit lowering (about 22 kJ/mol to first order) is treated only roughly, and may be missed in part or wholly. Every method shares that error.", "ωB97M-V": 188.1, "PBE0-D3(BJ)": 185.7, "r²SCAN-D4": 173.0, "ωB97M(2)": 199.7, "CCSD(T)": 194.8}, {"member": "TeMe(NHtBu) (X = NHtBu, tert-butylamido)", "note": "TeMe has a degenerate ground state, whose spin–orbit lowering (about 22 kJ/mol to first order) is treated only roughly, and may be missed in part or wholly. Every method shares that error.", "ωB97M-V": 196.2, "PBE0-D3(BJ)": 194.5, "r²SCAN-D4": 181.9, "ωB97M(2)": 208.6, "CCSD(T)": 204.4}, {"member": "TeMe(NMe2) (X = NMe2, dimethylamido)", "note": "TeMe has a degenerate ground state, whose spin–orbit lowering (about 22 kJ/mol to first order) is treated only roughly, and may be missed in part or wholly. Every method shares that error.", "ωB97M-V": 165.1, "PBE0-D3(BJ)": 161.5, "r²SCAN-D4": 147.7, "ωB97M(2)": 179.1, "CCSD(T)": 176.1}, {"member": "TeMe(NEtMe) (X = NEtMe, ethylmethylamido)", "note": "TeMe has a degenerate ground state, whose spin–orbit lowering (about 22 kJ/mol to first order) is treated only roughly, and may be missed in part or wholly. Every method shares that error.", "ωB97M-V": 163.1, "PBE0-D3(BJ)": 160.3, "r²SCAN-D4": 145.8, "ωB97M(2)": 177.5, "CCSD(T)": 175.1}, {"member": "TeMe(NEt2) (X = NEt2, diethylamido)", "note": "TeMe has a degenerate ground state, whose spin–orbit lowering (about 22 kJ/mol to first order) is treated only roughly, and may be missed in part or wholly. Every method shares that error.", "ωB97M-V": 159.6, "PBE0-D3(BJ)": 157.5, "r²SCAN-D4": 142.0, "ωB97M(2)": 174.3, "CCSD(T)": 172.5}, {"member": "TeMe(NiPr2) (X = NiPr2, diisopropylamido)", "note": "TeMe has a degenerate ground state, whose spin–orbit lowering (about 22 kJ/mol to first order) is treated only roughly, and may be missed in part or wholly. Every method shares that error.", "ωB97M-V": 163.0, "PBE0-D3(BJ)": 161.1, "r²SCAN-D4": 143.0, "ωB97M(2)": 175.3, "CCSD(T)": 172.0}, {"member": "TeMe(hmds) (X = hmds, bis(trimethylsilyl)amido)", "note": "TeMe has a degenerate ground state, whose spin–orbit lowering (about 22 kJ/mol to first order) is treated only roughly, and may be missed in part or wholly. Every method shares that error.", "ωB97M-V": 236.4, "PBE0-D3(BJ)": 233.4, "r²SCAN-D4": 214.8, "ωB97M(2)": 250.1, "CCSD(T)": 247.6}, {"member": "TeMe(OH) (X = OH, hydroxo)", "note": "TeMe has a degenerate ground state, whose spin–orbit lowering (about 22 kJ/mol to first order) is treated only roughly, and may be missed in part or wholly. Every method shares that error.", "ωB97M-V": 256.4, "PBE0-D3(BJ)": 252.6, "r²SCAN-D4": 251.9, "ωB97M(2)": 264.8, "CCSD(T)": 258.1}, {"member": "TeMe(OMe) (X = OMe, methoxo)", "note": "TeMe has a degenerate ground state, whose spin–orbit lowering (about 22 kJ/mol to first order) is treated only roughly, and may be missed in part or wholly. Every method shares that error.", "ωB97M-V": 201.3, "PBE0-D3(BJ)": 194.2, "r²SCAN-D4": 189.8, "ωB97M(2)": 214.6, "CCSD(T)": 213.2}, {"member": "TeMe(OiPr) (X = OiPr, isopropoxo)", "note": "TeMe has a degenerate ground state, whose spin–orbit lowering (about 22 kJ/mol to first order) is treated only roughly, and may be missed in part or wholly. Every method shares that error.", "ωB97M-V": 211.6, "PBE0-D3(BJ)": 204.8, "r²SCAN-D4": 199.9, "ωB97M(2)": 225.2, "CCSD(T)": 223.5}, {"member": "TeMe(OtBu) (X = OtBu, tert-butoxo)", "note": "TeMe has a degenerate ground state, whose spin–orbit lowering (about 22 kJ/mol to first order) is treated only roughly, and may be missed in part or wholly. Every method shares that error.", "ωB97M-V": 211.5, "PBE0-D3(BJ)": 205.1, "r²SCAN-D4": 199.6, "ωB97M(2)": 224.7, "CCSD(T)": 223.5}, {"member": "TeMe(OSiMe3) (X = OSiMe3, trimethylsiloxo)", "note": "TeMe has a degenerate ground state, whose spin–orbit lowering (about 22 kJ/mol to first order) is treated only roughly, and may be missed in part or wholly. Every method shares that error.", "ωB97M-V": 267.1, "PBE0-D3(BJ)": 260.3, "r²SCAN-D4": 252.5, "ωB97M(2)": 279.1, "CCSD(T)": 277.3}, {"member": "TeMe(SH) (X = SH, sulfanyl)", "note": "TeMe has a degenerate ground state, whose spin–orbit lowering (about 22 kJ/mol to first order) is treated only roughly, and may be missed in part or wholly. Every method shares that error.", "ωB97M-V": 215.6, "PBE0-D3(BJ)": 223.0, "r²SCAN-D4": 216.4, "ωB97M(2)": 220.9, "CCSD(T)": 214.5}, {"member": "TeMe(SMe) (X = SMe, methanethiolato)", "note": "TeMe has a degenerate ground state, whose spin–orbit lowering (about 22 kJ/mol to first order) is treated only roughly, and may be missed in part or wholly. Every method shares that error.", "ωB97M-V": 203.3, "PBE0-D3(BJ)": 210.4, "r²SCAN-D4": 203.8, "ωB97M(2)": 211.5, "CCSD(T)": 207.0}], "agreement": {"margin": 4.0, "all methods": {"on_each_member's_sign": {"agree": 32, "disagree": 0}, "on_each_pair's_order": {"agree": 385, "disagree": 39, "too_close_to_tell": 72}}, "PBE0-D3(BJ) against ωB97M-V": {"on_each_member's_sign": {"agree": 32, "disagree": 0}, "on_each_pair's_order": {"agree": 421, "disagree": 13, "too_close_to_tell": 62}, "mean_difference": -0.756, "mean_absolute_difference_as_percent_of_the_mean_size": 2.1, "mean_absolute_difference_in_changes_between_members_as_percent_of_their_mean_size": 14.8}, "r²SCAN-D4 against ωB97M-V": {"on_each_member's_sign": {"agree": 32, "disagree": 0}, "on_each_pair's_order": {"agree": 418, "disagree": 18, "too_close_to_tell": 60}, "mean_difference": -10.7, "mean_absolute_difference_as_percent_of_the_mean_size": 5.8, "mean_absolute_difference_in_changes_between_members_as_percent_of_their_mean_size": 21.7}, "ωB97M(2) against ωB97M-V": {"on_each_member's_sign": {"agree": 32, "disagree": 0}, "on_each_pair's_order": {"agree": 436, "disagree": 0, "too_close_to_tell": 60}, "mean_difference": 10.4, "mean_absolute_difference_as_percent_of_the_mean_size": 4.7, "mean_absolute_difference_in_changes_between_members_as_percent_of_their_mean_size": 9.7}, "CCSD(T) against ωB97M-V": {"on_each_member's_sign": {"agree": 32, "disagree": 0}, "on_each_pair's_order": {"agree": 429, "disagree": 2, "too_close_to_tell": 65}, "mean_difference": 6.59, "mean_absolute_difference_as_percent_of_the_mean_size": 3.4, "mean_absolute_difference_in_changes_between_members_as_percent_of_their_mean_size": 13.5}}}, {"quantity": "the length of the bond that breaks, in Å", "methods_and_checks": ["Relaxed in PBE0-D3(BJ), in the DFT code. On 33 measured gas-phase bond lengths, PBE0-D3(BJ) is off by a mean of 0.009 Å (0.5%), and passes the marks that were set beforehand."], "members": [{"member": "TeHMe (X = H)", "PBE0-D3(BJ)": 1.658}, {"member": "TeMe2 (X = Me)", "PBE0-D3(BJ)": 2.136}, {"member": "TeMeEt (X = Et)", "PBE0-D3(BJ)": 2.149}, {"member": "TeMe(nPr) (X = nPr, propyl)", "PBE0-D3(BJ)": 2.151}, {"member": "TeMe(iPr) (X = iPr, isopropyl)", "PBE0-D3(BJ)": 2.165}, {"member": "TeMe(iBu) (X = iBu, isobutyl)", "PBE0-D3(BJ)": 2.156}, {"member": "TeMe(tBu) (X = tBu, tert-butyl)", "PBE0-D3(BJ)": 2.185}, {"member": "TeMe(CF3) (X = CF3, trifluoromethyl)", "PBE0-D3(BJ)": 2.167}, {"member": "TeMe(vinyl) (X = vinyl, vinyl)", "PBE0-D3(BJ)": 2.083}, {"member": "TeMePh (X = Ph)", "PBE0-D3(BJ)": 2.103}, {"member": "TeMe(SiH3) (X = SiH3, silyl)", "PBE0-D3(BJ)": 2.484}, {"member": "TeMe(SiMe3) (X = SiMe3, trimethylsilyl)", "PBE0-D3(BJ)": 2.508}, {"member": "TeMeF (X = F)", "PBE0-D3(BJ)": 1.916}, {"member": "TeMeCl (X = Cl)", "PBE0-D3(BJ)": 2.338}, {"member": "TeMeBr (X = Br)", "PBE0-D3(BJ)": 2.489}, {"member": "TeMeI (X = I)", "PBE0-D3(BJ)": 2.687}, {"member": "TeMe(NCO) (X = NCO, isocyanato)", "PBE0-D3(BJ)": 2.013}, {"member": "TeMe(NH2) (X = NH2, amido)", "PBE0-D3(BJ)": 2.029}, {"member": "TeMe(NHMe) (X = NHMe, methylamido)", "PBE0-D3(BJ)": 2.012}, {"member": "TeMe(NHtBu) (X = NHtBu, tert-butylamido)", "PBE0-D3(BJ)": 2.027}, {"member": "TeMe(NMe2) (X = NMe2, dimethylamido)", "PBE0-D3(BJ)": 2.018}, {"member": "TeMe(NEtMe) (X = NEtMe, ethylmethylamido)", "PBE0-D3(BJ)": 2.025}, {"member": "TeMe(NEt2) (X = NEt2, diethylamido)", "PBE0-D3(BJ)": 2.031}, {"member": "TeMe(NiPr2) (X = NiPr2, diisopropylamido)", "PBE0-D3(BJ)": 2.018}, {"member": "TeMe(hmds) (X = hmds, bis(trimethylsilyl)amido)", "PBE0-D3(BJ)": 2.042}, {"member": "TeMe(OH) (X = OH, hydroxo)", "PBE0-D3(BJ)": 1.968}, {"member": "TeMe(OMe) (X = OMe, methoxo)", "PBE0-D3(BJ)": 1.962}, {"member": "TeMe(OiPr) (X = OiPr, isopropoxo)", "PBE0-D3(BJ)": 1.959}, {"member": "TeMe(OtBu) (X = OtBu, tert-butoxo)", "PBE0-D3(BJ)": 1.962}, {"member": "TeMe(OSiMe3) (X = OSiMe3, trimethylsiloxo)", "PBE0-D3(BJ)": 1.957}, {"member": "TeMe(SH) (X = SH, sulfanyl)", "PBE0-D3(BJ)": 2.377}, {"member": "TeMe(SMe) (X = SMe, methanethiolato)", "PBE0-D3(BJ)": 2.363}]}]}